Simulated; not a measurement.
{"property": "core-level binding energies and their shifts (XPS)", "surface": "fluorinated monoclinic HfO₂(-111), with 18.3 F per nm²", "species": "EtCOOH (propionic acid), adsorbed whole. 1 of its O is bonded to 1 Hf of the surface. It donates 1 hydrogen bond. Within the slab 1 Hf–F bond opened.", "structure_from": "r²SCAN+rVV10 in our DFT code relaxed it, after a search with a learned potential. It's the lowest structure found in which the adsorbate stays whole, and its reactions, which may lead lower, weren't searched for. In that functional it lies at -1.56 eV from the clean slab and the free adsorbate.", "series": ["Core levels after adsorption of the carboxylic acids, RCOOH, on fluorinated monoclinic HfO₂(-111), with 18.3 F per nm², changing the group R", "Core levels after adsorption of ethyl compounds, EtX, on fluorinated monoclinic HfO₂(-111), with 18.3 F per nm², changing the head group X", "Core levels after adsorption of EtCOOH on monoclinic HfO₂(-111), changing how the surface is ended"], "slab": "The slab was cut from the bulk crystal, with 3 trilayers, of which the lowest is held. Some of the top layer's O were each exchanged for two F, at places that were sought with the learned potential PET-MAD and ranked in r²SCAN+rVV10. That layer is an oxyfluoride, with about a quarter of the F below the surface. Its back has the same ending, which is held too. Here its cell has 48 F, 36 Hf, 50 O, 3 C and 6 H in all, on 1.31 nm², which makes 0.76 of the added species per nm². The clean face is metastable, as a rearranged form of a slab of 132 atoms lies about 2.0 eV lower in r²SCAN+rVV10.", "definition": "A binding energy is the energy that takes one electron out of that atom's core shell, with the other electrons relaxed and the nuclei held, as in the main line of an X-ray photoelectron spectrum (XPS). It counts from the clean face's vacuum level, with the substrate's own lines held where they are on the clean face, as spectra are aligned in practice. A measured spectrum counts from the sample's Fermi level, and so lies several eV lower, so it's the distances between the lines here, the substrate's included, that compare with one. A shift is this line less the other, so that a positive one is a higher binding energy. Its initial-state part is the change in the depth of the shell's Kohn–Sham level without a hole, and its final-state part is the rest, which is negative where the hole is better screened. Satellites, multiplets and vibrations are left out.", "method": "Plane-wave PAW DFT in VASP 6.6.1, in r²SCAN, HSE06 and PBEsol, all on that one structure, with a cutoff of 450 eV, real-space projectors, Gaussian smearing of 0.05 eV, the Γ point, and the Coulomb kernel cut off across the vacuum. The PAW files are F, Hf_sv_GW, O, C and H. Each energy is the difference of two self-consistent total energies, with and without the hole (ΔSCF). The hole is spherical and has no spin, and the rest of the core is frozen. The runs have no spin. The electron leaves the slab. Our own classical correction turns the thin slab, with a hole in every cell, into a thick solid with one hole. It treats the hole as a charge in a layered dielectric (after Komsa and Pasquarello, Phys. Rev. Lett. 110, 095505, 2013), whose permittivity is the slab's own answer to a field in r²SCAN. With a hole the bands' fillings are held, with few or no empty bands, so VASP's warnings of too few bands and of their order are expected. The energy is minimised until a step gains under 3 meV, or for at most 16 steps (twice, if those still gain over 30), in PBEsol from the ground state's orbitals, and then in each other functional from the last one's. That aims at the state which grows out of the ground state, though where the hole pulls an empty level down, electrons can drift into it. Charges are Bader's, from critic2, and count the hole's own. They're only a rough guide to a shift, since a hole makes its atom's basin swell, and the border between two atoms of one element moves easily. So a species' gain of Bader electrons overstates what the hole draws from the slab, most of all where its atom is bonded to the surface. A bond here is a distance within about 0.4 Å of the sum of two covalent radii.", "scale": "The calculation gives only differences, so each functional is made to match one measured line of each element, which no shift depends on: O 1s at 539.9 eV in H2O gas (as given by Ozaki et al., 2016); C 1s at 290.84 eV in CH4 gas (as given by Wang and Chong, 2025); Hf 4f7/2 at 14.2 eV from the Fermi level in hafnium (as given by the X-Ray Data Booklet), with HSE06 made to match r²SCAN on HfCl4 gas instead; F 1s at 694.31 eV in HF gas (as given by Beach, 1985). ", "known_errors": "Our lab check was on OH, water and small molecules on oxides, half of them on TiO₂. r²SCAN missed 14 measured shifts between two lines of one element in one sample by 0.30 eV on average, or 11% of their mean size (HSE06 by 0.31 eV and PBEsol by 0.29 eV), and by 1.1 at most, and had the right sign in 14 of the 14 of 0.2 eV or more. It missed 4 distances between lines of unlike elements by 0.34 eV on average, or 0.16% (HSE06 by 0.26 eV and PBEsol by 0.53 eV), and by 0.5 at most. That met our own marks. It had no case like this one, with such a species on this sort of substrate, so these values' errors may be larger. A transition metal's own line in a compound is less sure: r²SCAN missed 6 measured shifts of Ti, Cr, Fe and Co between gases by 0.45 eV on average, or 18% (HSE06 by 0.30 eV). The scale of Hf is set in a metallic crystal, and carries over to other materials less well. On such scales r²SCAN's binding energies of gases were off from measurements by -0.1 to +0.1 eV for Sn, -1.2 to -0.3 eV for Ti, -1.1 to -0.3 eV for Cr, +0.3 to +0.4 eV for Fe and +0.2 to +0.9 eV for Co (at most 0.3%), and no other element was tested. A distance between such a line and another element's has that error too, and shifts between like compounds should be surer. On the molecules by which we chose the PAW files, r²SCAN's shifts differed on average from those of all-electron PySCF, whose whole core relaxes, by 0.03 eV for O (2%; 8 molecules; 0.05 eV in the final-state part alone), 0.05 eV for C (1%; 10 molecules; 0.03 eV in the final-state part alone), 0.04 eV for Hf (2%; 3 molecules; 0.25 eV in the final-state part alone) and 0.03 eV for F (3%; 8 molecules; 0.01 eV in the final-state part alone). In tests on a few insulators and semiconductors, a line moved by 0.03 eV on average and 0.16 at most with the holes twice as far apart, at the same coverage (21 holes, in PBEsol); by 0.03 eV on average and 0.10 at most with a thicker slab (9 holes, in PBEsol); by 0.01 eV on average and 0.08 at most with a finer k-mesh (15 holes, in PBEsol); by 0.03 eV on average and 0.13 at most with a cutoff of 600 eV and exact projectors (9 holes, in r²SCAN). Between our thin slabs of one compound, the distance of the substrate's own lines from each other varies by up to about 0.4 eV (0.7 in SrTiO₃). No shift of a surface species from a free molecule was checked against measurements, and such a one also has the error of the face's vacuum level. The lines are for this coverage, and include the field of the species in the other cells. In three PBEsol tests outside metals, a quarter of the coverage moved a line by 0.14 to 0.37 eV, or 14 to 27% of the species' change to the vacuum level. A line also depends on its structure: bonds 0.02 Å shorter moved one molecule's Hf 4f by 0.22 eV.", "substrate": {"about": "Its own lines are of a hole on one atom near the clean slab's middle, which is only 5 Å under its outermost atoms, moved by their initial-state shifts to the mean of that element's atoms there.", "binding_energy_eV": {"Hf 4f7/2": {"r²SCAN": 23.8, "HSE06": 23.9, "PBEsol": 23.3}, "O 1s": {"r²SCAN": 537.84, "HSE06": 537.95, "PBEsol": 537.83}}, "standard_deviation_of_those_atoms'_levels_in_r²SCAN_eV": {"Hf": 0.08, "O": 0.21}, "electronic_permittivity_in_the_slab's_middle_in_r²SCAN": 4.4, "change_of_the_vacuum_level_from_the_clean_face's_in_r²SCAN_eV": -0.79}, "lines": [{"line": "O 1s", "atom": "O1", "which_is": "O in EtCOOH, bonded to C, and to Hf of the surface", "atoms_like_it_with_itself": 1, "bond_lengths_ang": {"C": [1.25], "surface Hf": [2.17]}, "height_over_the_clean_face's_outermost_heavy_atom_ang": 0.0, "binding_energy_eV": {"r²SCAN": 539.21, "HSE06": 539.25, "PBEsol": 539.17}, "shifts": [{"from": "the substrate's own line", "eV": {"r²SCAN": 1.37, "HSE06": 1.3, "PBEsol": 1.34}, "initial-state_part_in_r²SCAN_eV": 0.21, "final-state_part_in_r²SCAN_eV": 1.16}, {"from": "free EtCOOH's O bonded to C", "eV": {"r²SCAN": 1.16, "HSE06": 1.19, "PBEsol": 1.04}, "initial-state_part_in_r²SCAN_eV": 2.67, "final-state_part_in_r²SCAN_eV": -1.51}], "in_r²SCAN": {"bader_charge_without_and_with_the_hole_e": [-1.26, -0.73], "species'_gain_of_bader_electrons_with_the_hole": 0.16, "correction_for_the_hole's_images_already_included_eV": 2.68}}, {"line": "C 1s", "atom": "C2", "which_is": "C in EtCOOH, bonded to 2 O and C", "atoms_like_it_with_itself": 1, "bond_lengths_ang": {"O": [1.25, 1.3], "C": [1.49]}, "height_over_the_clean_face's_outermost_heavy_atom_ang": 1.1, "doubt": "Its energy was slow to settle, probably as electrons drifted into a level that the hole pulls down. So every functional's value may include some or all of that transfer, and a measured line may be split, or lie higher. ", "binding_energy_eV": {"r²SCAN": 296.03, "HSE06": 296.36, "PBEsol": 295.79}, "shifts": [{"from": "free EtCOOH's C bonded to 2 O and C", "eV": {"r²SCAN": 1.07, "HSE06": 1.16, "PBEsol": 0.92}, "initial-state_part_in_r²SCAN_eV": 2.52, "final-state_part_in_r²SCAN_eV": -1.45}], "in_r²SCAN": {"bader_charge_without_and_with_the_hole_e": [1.55, 0.5], "species'_gain_of_bader_electrons_with_the_hole": 0.15, "correction_for_the_hole's_images_already_included_eV": 2.77}}, {"line": "O 1s", "atom": "O3", "which_is": "O in EtCOOH, bonded to H and C", "atoms_like_it_with_itself": 1, "bond_lengths_ang": {"H": [0.99], "C": [1.3]}, "hydrogen_bonds": ["donated to F, 1.57 Å from the H"], "height_over_the_clean_face's_outermost_heavy_atom_ang": 1.5, "binding_energy_eV": {"r²SCAN": 540.42, "HSE06": 540.48, "PBEsol": 540.32}, "shifts": [{"from": "the substrate's own line", "eV": {"r²SCAN": 2.58, "HSE06": 2.53, "PBEsol": 2.49}, "initial-state_part_in_r²SCAN_eV": 0.95, "final-state_part_in_r²SCAN_eV": 1.63}, {"from": "free EtCOOH's O bonded to H and C", "eV": {"r²SCAN": 0.41, "HSE06": 0.46, "PBEsol": 0.31}, "initial-state_part_in_r²SCAN_eV": 1.83, "final-state_part_in_r²SCAN_eV": -1.42}], "in_r²SCAN": {"bader_charge_without_and_with_the_hole_e": [-1.21, -0.71], "species'_gain_of_bader_electrons_with_the_hole": 0.13, "correction_for_the_hole's_images_already_included_eV": 2.77}}, {"line": "C 1s", "atom": "C4", "which_is": "C in EtCOOH, bonded to 3 H and C", "atoms_like_it_with_itself": 1, "bond_lengths_ang": {"H": [1.09, 1.09, 1.09], "C": [1.52]}, "height_over_the_clean_face's_outermost_heavy_atom_ang": 2.0, "binding_energy_eV": {"r²SCAN": 290.99, "HSE06": 291.03, "PBEsol": 290.93}, "shifts": [{"from": "free EtCOOH's C bonded to 3 H and C", "eV": {"r²SCAN": 0.05, "HSE06": 0.07, "PBEsol": -0.02}, "initial-state_part_in_r²SCAN_eV": 1.04, "final-state_part_in_r²SCAN_eV": -0.99}], "in_r²SCAN": {"bader_charge_without_and_with_the_hole_e": [0.04, -1.08], "species'_gain_of_bader_electrons_with_the_hole": 0.07, "correction_for_the_hole's_images_already_included_eV": 2.96}}, {"line": "C 1s", "atom": "C5", "which_is": "C in EtCOOH, bonded to 2 H and 2 C", "atoms_like_it_with_itself": 1, "bond_lengths_ang": {"H": [1.09, 1.1], "C": [1.49, 1.52]}, "height_over_the_clean_face's_outermost_heavy_atom_ang": 2.1, "binding_energy_eV": {"r²SCAN": 291.69, "HSE06": 291.77, "PBEsol": 291.65}, "shifts": [{"from": "free EtCOOH's C bonded to 2 H and 2 C", "eV": {"r²SCAN": 0.26, "HSE06": 0.29, "PBEsol": 0.19}, "initial-state_part_in_r²SCAN_eV": 1.24, "final-state_part_in_r²SCAN_eV": -0.98}], "in_r²SCAN": {"bader_charge_without_and_with_the_hole_e": [0.05, -1.07], "species'_gain_of_bader_electrons_with_the_hole": 0.1, "correction_for_the_hole's_images_already_included_eV": 2.92}}, {"line": "Hf 4f7/2", "atom": "Hf6", "which_is": "surface Hf bonded to 3 O and 4 F, and to O of the species", "atoms_like_it_with_itself": 1, "bond_lengths_ang": {"O": [1.96, 2.09, 2.31], "F": [2.05, 2.07, 2.13, 2.41], "species O": [2.17]}, "height_over_the_clean_face's_outermost_heavy_atom_ang": -2.1, "binding_energy_eV": {"r²SCAN": 24.87, "HSE06": 25.01, "PBEsol": 24.31}, "shifts": [{"from": "the substrate's own line", "eV": {"r²SCAN": 1.07, "HSE06": 1.12, "PBEsol": 1.01}, "initial-state_part_in_r²SCAN_eV": 0.84, "final-state_part_in_r²SCAN_eV": 0.23}], "in_r²SCAN": {"bader_charge_without_and_with_the_hole_e": [2.75, 2.92], "correction_for_the_hole's_images_already_included_eV": 2.35}}, {"line": "F 1s", "atom": "F7", "which_is": "surface F bonded to Hf", "atoms_like_it_with_itself": 1, "bond_lengths_ang": {"Hf": [1.91]}, "height_over_the_clean_face's_outermost_heavy_atom_ang": -0.5, "binding_energy_eV": {"r²SCAN": 691.17, "HSE06": 691.17, "PBEsol": 691.08}, "in_r²SCAN": {"bader_charge_without_and_with_the_hole_e": [-0.68, 0.04], "correction_for_the_hole's_images_already_included_eV": 2.44}}, {"line": "Hf 4f7/2", "atom": "Hf8", "which_is": "surface Hf bonded to 4 F and 4 O", "atoms_like_it_with_itself": 1, "bond_lengths_ang": {"F": [1.89, 2.08, 2.2, 2.24], "O": [2.08, 2.13, 2.25, 2.42]}, "height_over_the_clean_face's_outermost_heavy_atom_ang": -2.2, "binding_energy_eV": {"r²SCAN": 24.74, "HSE06": 24.85, "PBEsol": 24.18}, "shifts": [{"from": "the substrate's own line", "eV": {"r²SCAN": 0.93, "HSE06": 0.96, "PBEsol": 0.88}, "initial-state_part_in_r²SCAN_eV": 0.6, "final-state_part_in_r²SCAN_eV": 0.33}], "in_r²SCAN": {"bader_charge_without_and_with_the_hole_e": [2.73, 2.92], "correction_for_the_hole's_images_already_included_eV": 2.32}}], "agreement_of_the_functionals": {"shifts_whose_sign_they_agree_on": 8, "shifts_whose_sign_they_disagree_on": 0, "other_shifts_within_0.1_eV_of_zero_in_one_or_more": 1, "their_mean_span": "0.12 eV, or 12% of the shifts' mean size"}, "clean_face's_top_atoms'_binding_energies_in_r²SCAN_eV": ["F bonded to Hf, 0.0 Å deep: 690.96", "Hf bonded to 5 F and 3 O, 1.8 Å deep: 24.59", "O bonded to 3 Hf, 1.9 Å deep: 538.40", "F bonded to 2 Hf, 0.9 Å deep: 692.22", "F bonded to 3 Hf, 1.4 Å deep: 693.89", "Hf bonded to 5 F and 4 O, 2.1 Å deep: 25.17", "Hf bonded to 3 O and 4 F, 2.2 Å deep: 24.73", "Hf bonded to 3 F and 4 O, 2.7 Å deep: 24.60"], "structure": {"about": "In Å, with z along the outward normal. The atoms with lines are numbered, and the rest of the species and the slab's nearest atoms follow.", "cell_ang": [[11.87, 0.0, 0.0], [-4.945, 11.033, 0.0], [0.0, 0.0, 24.0]], "atoms": ["O1 0.00 0.00 0.00", "C2 -0.47 -0.38 1.09", "O3 -0.50 -1.62 1.46", "C4 -0.42 1.96 2.05", "C5 -1.05 0.57 2.08", "Hf6 0.67 -0.26 -2.05", "F7 -4.16 3.27 -0.48", "Hf8 -1.81 2.04 -2.23", "H -0.86 2.57 2.83", "H 0.66 1.91 2.21", "H -0.60 2.45 1.10", "H -0.99 0.11 3.06", "H -2.11 0.64 1.82", "H -0.07 -2.25 0.82", "F 0.65 -3.38 0.00", "F -2.28 1.20 -0.60", "Hf -5.07 3.43 -2.15", "O 0.22 1.65 -2.05", "F 2.22 -0.79 -0.82", "F -0.53 -1.89 -1.59", "F -1.07 3.48 -0.93", "O 0.58 -0.71 -4.09", "O -1.46 0.05 -2.88", "F 2.57 0.22 -2.87", "F -3.02 3.83 -2.65", "F -3.98 1.46 -2.40", "O -2.19 2.03 -4.45", "F 1.74 -2.37 -2.48", "O -0.56 3.86 -3.23", "F -6.27 1.92 -1.43", "F 1.35 3.94 0.01", "O -5.47 5.33 -1.87", "F -1.85 -3.78 -0.92", "F -4.88 0.28 0.05", "F 2.12 -5.01 -1.13", "Hf 0.36 -3.92 -1.86", "Hf 1.03 3.47 -1.79", "F 2.73 2.24 -1.14"]}, "run_times": ["the ground state of a slab in VASP, in PBEsol and then r²SCAN and then HSE06, with its answer to a field (143 atoms): 4,013 s on 16 vCPUs (AMD EPYC).", "a core hole of a slab in VASP, in PBEsol and then r²SCAN and then HSE06, 8 runs (143 atoms): 2,390 to 3,840 s each on 16 vCPUs (AMD EPYC, Intel Xeon)."]}